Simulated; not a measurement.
{"formula": "CaYCuTeSe2", "space_group": "Cmcm", "property": "point defect", "of": {"defect": "Zr on Y's site"}, "method": {"name": "r²SCAN+rVV10 supercell at one k-point, searched from several starting structures in PBEsol, corrected for its size, and set against HSE06's band edges", "program": "VASP 6.6.1, with our DFT code for the band edges and the permittivity, and pydefect 0.10.1 for the correction"}, "notes": ["Charges from +1 to −1 were calculated, in a supercell of 60 atoms whose images lie 11.1 Å apart. There, at one mean-value k-point, away from Γ, VASP relaxed eleven defect structures with PBEsol, and then, with r²SCAN+rVV10, the best at each charge that the defect held. A relaxation stops, often at its first step in the second functional, once it is predicted to gain under 4 meV more in the first or 8 meV in the second, and that gain is counted. One that runs out of steps may have up to 50 meV left. The size correction (after Kumagai and Oba) uses a static permittivity of 13.1 to 17.3 by axis.", "Where Zr has a partly filled d or f shell, its levels are less sure, since r²SCAN misplaces such a shell.", "Only the nearest neighbours are listed, so longer bonds may be left out.", "The remaining notes are on the crystal's structure and ground state.", "r²SCAN+rVV10 puts Cu's and Ag's filled d levels too high, so such a compound's gap is typically 0.6 to 1.1 eV too narrow, and can close."], "caution": "Some of these results are doubtful; see the notes after them.", "values": {"host_band_gap_eV": 1.47, "stable_charges": [1, 0], "further_charges_may_be_stable": true, "transition_levels": [{"charges": "+1/0", "above_valence_band_eV": 0.96, "below_conduction_band_eV": 0.51, "kind": "electron localised at the defect"}], "formation_energy_with_fermi_level_at_valence_band_top_eV": {"+1": 0.11, "0": 1.07, "-1": 2.77}, "formation_energy_with_fermi_level_in_mid_gap_eV": 0.84, "growth_for_these_energies": {"favours_the_defect": "most", "chemical_potentials_from_elements_at_0_K_eV": {"Zr": -2.99, "Y": -3.97}, "in_equilibrium_with": ["the phases into which the crystal would decompose, in its place", "elemental Cu", "solid CaTe from the Materials Project", "solid Cu₇Te₄ from OQMD", "solid CaY₂Se₄ (structure by analogy)", "solid CaSe from the Materials Project", "solid Cu₂ZrTe₃ from the Materials Project"]}, "unpaired_electrons": {"+1": 0, "0": 1}, "capture_of_a_carrier": {"charge_before": 0, "captures": "hole", "zero_phonon_line_eV": 0.96, "relaxation_energy_eV": 0.28, "mean_phonon_energy_meV": 22, "huang_rhys_factor": 12.7, "classical_barrier_to_nonradiative_capture_eV": 0.42, "emission_peak_if_radiative_eV": 0.68, "emission_width_at_300_K_eV": 0.29}}, "structure": {"cell": {"a": 4.034, "b": 13.549, "c": 11.07}, "sites": [["Ca", "4c", 0, 0.2187, 0.25], ["Y", "4a", 0, 0, 0], ["Cu", "4c", 0, 0.5242, 0.25], ["Te", "4c", 0, 0.9013, 0.25], ["Se", "8f", 0, 0.3648, 0.5766]], "relaxed_in": "r²SCAN+rVV10", "starting_structure": "a calculated one from the Open Quantum Materials Database"}, "ground_state": {"method": "r²SCAN+rVV10", "program": "our DFT code", "energy_above_hull_meV_per_atom": 41, "magnetic_order": "none"}, "notes_on_the_results": {"notes": ["Aligned by the mean electrostatic potential, HSE06's valence-band top lies 0.36 eV below r²SCAN+rVV10's, and its conduction-band bottom 0.11 eV above r²SCAN+rVV10's, whose gap is 1.00 eV with the supercell's settings. These values leave out spin–orbit coupling, which narrows the ground state's gap by 0.07 eV. Unless it is said below, a deep level stays put while those edges move, so its depth changes by that edge's shift.", "At the level (+1/0) the electron is localised on a single Zr (one with 4 Se and 2 Te neighbours). Its energy is taken from the orbital that it fills, in the distorted cell with that orbital empty, since r²SCAN would spread it out, and moves with the conduction-band bottom from r²SCAN to HSE06. It isn't known whether the defect can turn negative, since no starting structure put a second electron into the first one's distortion.", "At a charge of +1, it has 4 Se at 2.73 Å, 2 Te at 2.99 Å and 4 Cu at 3.39 Å, where Y had 4 Se at 2.85 Å, 2 Te at 3.07 Å and 4 Cu at 3.44 Å. At a charge of 0 the defect has the localised electron. 62% of its orbital is on one Zr. The Zr's 4 bonds to Se, of 2.73 Å, lengthen by 0.05 Å, and its 2 bonds to Te, of 2.99 Å, hardly change.", "These energies put the crystal 41 meV per atom above its competing phases of other formulas, so it is taken as level with them, which narrows the chemical potentials' range or fixes them.", "At a charge of 0 the defect can capture a hole from the valence-band top, which frees 0.96 eV. The atoms then move, by 1.8 amu^½ Å in mass-weighted distance, and give 0.28 eV to phonons, so the emission peaks at 0.68 eV. Of that relaxation, 0.12 eV is the correction for the cell's size, mostly for the ions' polarisation beyond it. The motion and its forces are only those within the cell. By the forces that set off that motion, the phonons' mean energy is 22 meV, and so the Huang–Rhys factor is 13. That makes the band 0.18 eV wide at half its height in the cold, and 0.29 eV at 300 K. The two states' parabolas cross 0.42 eV up, which is the classical barrier to capture without light. Any error in HSE06's gap passes into these energies. Stiff modes rule the phonons' mean energy, so the Huang–Rhys factor is a lower bound. In our tests in GaN, this method's emission peaks were 0.15 to 0.9 eV too low."], "on_the_method": {"known_error": "Twenty donors' levels were 0.15 eV from measured ones on average, but the seven deeper than 0.1 eV were 0.4 off and the worst 1.4; formation energies were 0.5 eV off for Schottky and Frenkel pairs, nearly all in halides, and a like calculation of neutral oxygen vacancies was 0.8 eV off."}}, "run_times": {"this_property": ["Our DFT code, r²SCAN single point, 2 runs (12 atoms): 12 s (40 k-points) and 36 s (144 k-points) on 4 vCPUs (AMD EPYC).", "Our DFT code, r²SCAN single point with band energies, 2 runs (12 atoms, 40 k-points): 16 s (bands at 4 k-points) and 27 s (bands at 52 k-points) on 4 vCPUs (AMD EPYC).", "Our DFT code, HSE06 single point with band energies (12 atoms, 81 k-points, bands at 1 k-point): 2.6 min on 16 vCPUs (AMD EPYC).", "Our DFT code, r²SCAN single point with band energies (12 atoms, 96 k-points, bands at 4 k-points): 21 s on 4 vCPUs (Intel Xeon).", "Our DFT code, r²SCAN DFPT Γ-point phonons, permittivity and Born charges with their ground state (12 atoms, 96 k-points, further k-points of its own for the field's response): 2.7 min on 16 vCPUs (Intel Xeon).", "pydefect, finite-size charge corrections, 16 runs: 2 to 3 s each on 4 vCPUs (AMD EPYC), summing to 34 s.", "Its runs, timed or not, include those on the perfect crystal, and any on an element, but not those behind its hull of competing phases."]}}